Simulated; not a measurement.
{"film": "amorphous InGaZnO₄ (cooled at 270 K/ps)", "defect": "an oxygen vacancy", "method": "Plane-wave PAW DFT in VASP 6.6.1, with the potentials In_d, Ga_d_GW, Zn, O and H, at 450 eV, in a periodic amorphous cell of about 72 metal atoms, made self-consistent at the one k-point (¼, ¼, ¼). Each run begins with a rough one in PBEsol, which in a charged cell gives a BRMIX warning, as it starts from neutral atoms. Every run is a single point at a structure that r²SCAN relaxed in our DFT code, in a cell that a learned potential had quenched. A defect's structure is a minimum from a search about one site. It needn't be the lowest there, nor its charge the stable one. The cell has one defect for about 100 O, and a uniform background cancels any charge. Its O are matched to the perfect film's by the least movement, which also names any vacant site, and a distance from the defect is from the nearest of that site and its H. r²SCAN and LAK are meta-GGAs, and HSE06 is a screened hybrid. A shift is a core electron's binding energy, as XPS sees it, less its element's mean in the perfect cell. An initial-state shift has no hole, and is that of the depth of r²SCAN's 1s level, for the metals too. A shift with the hole comes from the cost in total energy of taking an electron from one atom's O 1s, In 3d, Ga 2p or Zn 2p shell and out of the cell, while the valence electrons relax, without spin, and the atoms and the other core electrons are held. That cost less the 1s level's depth is set against its mean over eight O, or two atoms of that metal, drawn at random from the perfect cell, and the difference is added to the initial-state shift. A defect's cell is aligned with the perfect one on the levels of the half of the atoms that lie furthest from the defect. The atoms described are any hydroxyl's O, the nearest metal to any H on metal and, where electrons are trapped, the nearby metal or pair of metals whose spheres gain most s electrons in r²SCAN. Beside an H, those must also match the metals that hold the electrons in our DFT code. If that leaves no O or no metal, the most changed one is added, which is that within 4 Å whose 1s level the defect moves most, up or down. In, Ga and Zn count as bonded to O within 2.65, 2.35 and 2.5 Å, and to H within 2.45, 2.2 and 2.25, and H to O within 1.3.", "film's_making": "The film is modelled by 8 cubic, periodic and stoichiometric cells of 168 atoms, with no surface and no hydrogen of their own. A learned potential cooled each from a melt, at 270 K/ps from 1,900 to 700 K, at no pressure. r²SCAN relaxed the cells to zero pressure, though a cube keeps a shear stress of about 1 GPa, and aged them: it put a vacancy (neutral, and +2) or a proton at each O, or a hydride beside each metal atom, relaxed, undid that and relaxed again, and kept any form that was over 0.04 eV lower with no O–O or metal–metal bond. A wider search can still find lower ones. A sputtered or ALD film isn't made so, and its structure may differ.", "known_errors": "An initial-state shift can have the wrong sign beside a defect: in our first 450 or so defects, r²SCAN's hole added 0.4 to 1.0 eV at a hydroxyl, and took 0.3 to 1.0 eV from a metal with trapped electrons, 0.2 ± 0.1 from a hydride's metal and 0.1 ± 0.2 from an O beside a vacancy. Beside a charged defect that was alone, with no free carriers, the shifts would be roughly 0.2 eV higher for each positive charge and lower for each negative one, which can be 100% of them, and that isn't added. The few drawn atoms leave the zero of the shifts with a hole unsure by about 0.04 eV, or 8% of a shift of 0.5 eV. In five defects' cells, a cutoff of 600 eV or four k-points moved r²SCAN's shifts by at most 0.01 eV, or 2% of their mean size. Between gases, such shifts were within about 5% of those of PySCF with all electrons, though each metal had only two or three gases. No larger cell was tried, and no second code has repeated a film.", "lab_check": "Against hydroxyls' measured O 1s shifts in eight crystalline hydroxides and oxyhydroxides, r²SCAN's were 14% (0.16 eV) off on average, mostly too small, which passes our bar of 25%. LAK's and HSE06's were 12% off. In amorphous InGaZnO₄, ZnGa₂O₄ and ZnAl₂O₄, seven separations of O 1s from a metal's line, less the same in that metal's own oxide, were 92% (0.23 eV) off in r²SCAN, which misses that bar, though the sources themselves scatter by 0.1 to 0.3 eV. The shifts of metal–metal bonds in GaSe and InSe had the right sign and were 33% too small, but are too few for a test. No shift at a vacancy or a hydride was checked.", "series": "XPS shifts: oxygen vacancies in amorphous InGaZnO₄ (cooled at 270 K/ps)", "cell": {"name": "cell 2, site 153", "atoms_with_no_defect": "In24 Ga24 Zn24 O96", "side_Å": 13.05, "film's_density_g/cm³": 5.75}, "charge": "0", "metals_about_the_vacant_site_in_the_perfect_film": "InGaZn2", "atoms_within_4_Å_of_the_defect_or_described_below,_by_their_numbers_in_this_cell,_xyz_in_Å": "the vacant site: 0.00 0.00 0.00; Ga 37: 1.25 0.37 -0.64; Zn 65: -0.23 -1.68 -0.65; In 5: -0.93 1.74 1.09; O 123: 0.88 2.08 0.09; O 129: -1.84 -0.36 1.79; Zn 54: -0.12 -0.91 2.48; O 139: -2.10 -1.42 -1.42; O 116: 1.22 0.74 -2.55; O 103: 1.73 -0.94 2.31; O 162: 0.08 1.20 2.99; O 72: 3.13 0.57 -0.65; Ga 27: -3.09 0.15 -1.44; O 140: -2.07 1.31 -2.39; O 161: 0.49 -2.40 -2.39; O 73: -1.03 -3.32 0.34; O 152: -2.00 3.12 -0.25; In 23: -2.59 -2.40 1.55; Zn 55: 1.49 -1.09 -3.41", "about_this_form": ["This form is a minimum in r²SCAN, but not in HSE06. Relaxing it in HSE06 in our DFT code led to another structure, with a move of 0.6 Å and a formation energy about 0.1 eV lower. All values here, HSE06's included, are at r²SCAN's structure.", "The film doesn't go back once this defect is undone, so its changes include a lasting rearrangement."], "atoms": [{"line": "O 1s of atom 129", "is": "the most changed O within 4 Å", "neighbours_(and_how_many_O_each_metal_has)": "Zn at 1.93 Å (4 O), Zn at 2.05 Å (4 O), In at 2.18 Å (6 O), In at 2.39 Å (6 O)", "from_the_defect_Å": 2.59, "in_the_perfect_film": "Zn at 1.85 Å (4 O), Zn at 1.92 Å (4 O), In at 2.08 Å (6 O)", "moved_from_there_Å": 0.38, "initial-state_shift_in_r²SCAN_eV": 0.08, "of_which_the_change_from_the_perfect_film_eV": 0.61, "shift_with_the_hole_eV": {"r²SCAN": -0.35, "LAK": -0.39, "HSE06": -0.37}}, {"line": "Ga 2p of atom 37", "is": "a metal with a share of the trapped electrons", "neighbours": "O at 1.89, 1.89 and 1.95 Å; nearest metal Zn at 2.53 Å", "from_the_defect_Å": 1.45, "in_the_perfect_film": "O at 1.80, 1.82, 1.85 and 1.88 Å; nearest metal In at 2.97 Å", "moved_from_there_Å": 0.56, "s_electrons_gained_in_r²SCAN": 0.11, "initial-state_shift_in_r²SCAN_eV": -0.3, "of_which_the_change_from_the_perfect_film_eV": 0.03, "shift_with_the_hole_eV": {"r²SCAN": -0.9, "LAK": -0.91, "HSE06": -1.0}}, {"line": "Zn 2p of atom 65", "is": "a metal with a share of the trapped electrons", "neighbours": "O at 2.02, 2.05 and 2.08 Å; nearest metal Ga at 2.53 Å", "from_the_defect_Å": 1.82, "in_the_perfect_film": "O at 1.97, 1.98, 1.99 and 2.02 Å; nearest metal Zn at 2.80 Å", "moved_from_there_Å": 0.41, "s_electrons_gained_in_r²SCAN": 0.06, "initial-state_shift_in_r²SCAN_eV": 0.38, "of_which_the_change_from_the_perfect_film_eV": 0.48, "shift_with_the_hole_eV": {"r²SCAN": -0.25, "LAK": -0.25, "HSE06": -0.32}}], "other_atoms_within_4_Å": {"columns": "the atom (and its neighbours), its distance from the defect in Å, its initial-state shift in r²SCAN, and the change in that from the perfect film, in eV", "rows": ["In 5 (6 O) 2.25 0.15 0.21", "O 123 (InGa2) 2.26 -0.10 0.10", "Zn 54 (4 O) 2.64 0.30 0.42", "O 139 (InGaZn2) 2.91 -0.24 -0.12", "O 116 (InGaZn2, was InGaZn) 2.92 -0.16 0.41", "O 103 (InGaZn) 3.04 -0.37 -0.05", "O 162 (In3Zn) 3.22 -0.32 0.06", "O 72 (InGaZn2) 3.25 -0.24 -0.55", "Ga 27 (4 O) 3.41 -0.03 0.10", "O 140 (InGa2) 3.42 -0.11 -0.10", "O 161 (Zn4) 3.42 -0.33 -0.05", "O 73 (InGaZn2, was In2Zn2) 3.49 0.06 0.33", "O 152 (InGaZn) 3.72 -0.54 -0.02", "In 23 (6 O) 3.86 0.45 0.58", "Zn 55 (5 O) 3.88 -0.25 0.08"]}, "initial-state_shifts_in_r²SCAN_of_the_cell's_95_O": {"mean_change_from_the_perfect_film_of_the_11_within_4_Å_eV": 0.06, "greatest_eV": {"here": 0.99, "at_the_same_sites_in_the_perfect_film": 0.89}, "number_over_+0.8_eV": {"here": 4, "at_the_same_sites_in_the_perfect_film": 3}}, "mean_seconds_for_one_hole_on_16_vCPUs,_with_the_last_two_starting_from_r²SCAN's_orbitals": {"the start in PBEsol": 301, "r²SCAN": 541, "LAK": 585, "HSE06": 2960}, "run_times": ["r²SCAN ground state, with core levels and field gradients, in VASP, 2 runs (167 to 168 atoms): 648 to 799 s each on 16 vCPUs (AMD EPYC).", "single points with a core hole in r²SCAN, then LAK, then HSE06, in VASP, 3 runs (167 atoms): 3,930 to 4,790 s each on 16 vCPUs (AMD EPYC).", "LAK ground state, with core levels and field gradients, in VASP (167 atoms): 668 s on 16 vCPUs (Intel Xeon).", "HSE06 ground state, with core levels and field gradients, in VASP (167 atoms): 2,865 s on 16 vCPUs (AMD EPYC)."]}